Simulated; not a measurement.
{"formula": "Na3ErV2O8", "space_group": "P2_1/c", "property": "dielectric response", "method": {"name": "r²SCAN perturbation theory, at 0 K", "program": "our DFT code", "known_error": "In our tests against measurements, in r²SCAN, electronic permittivities under 5, in transition metals' compounds, were typically 10% off (4 crystals); in oxides with 4f in the core, three electronic ones were within 7%."}, "notes": ["The indices and the reflectance, at normal incidence, hold well below the gap and above the vibrations, and the polarisability is by Clausius and Mossotti's relation. A single permittivity is a mean over directions, and the single index and the reflectance follow from the mean electronic permittivity. The principal indices are listed lowest first, and the birefringence is their spread.", "Tensors have x along a and y in the plane of a and b, and a Born tensor is that of the atom at its site's listed position, with a row for each direction of the field. An element's sites are numbered in the structure's order.", "The listed frequencies are harmonic, at Γ and transverse, with each degenerate set given once, and a negative one is imaginary. Stability away from Γ wasn't calculated.", "The remaining notes are on the crystal's structure and ground state.", "Er is calculated as trivalent, with its 4f electrons held in the core, so their moment and levels are left out. Its PAW file is pslibrary's, regenerated with an added f projector that was set by agreement with VASP.", "The gap in r²SCAN is usually too narrow, but the 4f levels that are left out, above all Pr's and Tb's, can really lie inside a wide gap, and make the real one narrower still."], "caution": "Some of these results are doubtful; see the notes after them.", "structure": {"cell": {"a": 5.466, "b": 9.702, "c": 8.77, "beta": 125.48}, "sites": [["Na", "2a", 0, 0, 0], ["Na", "4e", 0.3013, 0.1416, 0.793], ["Er", "2d", 0.5, 0, 0.5], ["V", "4e", 0.2063, 0.6824, 0.2227], ["O", "4e", 0.1373, 0.1309, 0.4705], ["O", "4e", 0.1957, 0.6418, 0.758], ["O", "4e", 0.2658, 0.5986, 0.4064], ["O", "4e", 0.4897, 0.6379, 0.199]], "relaxed_in": "r²SCAN", "starting_structure": "a calculated one from the Materials Project"}, "values": {"static_permittivity": null, "electronic_permittivity": 3.24, "ionic_permittivity": null, "refractive_index": 1.8, "principal_refractive_indices": [1.768, 1.814, 1.818], "birefringence": 0.051, "reflectance_below_the_gap": 0.082, "electronic_polarisability_Å3_per_formula_unit": 19.3, "static_permittivity_tensor": null, "electronic_permittivity_tensor": [[3.3, 0, -0.02], [0, 3.29, 0], [-0.02, 0, 3.13]], "born_charges_e": [{"site": "Na1", "mean": 1.18, "tensor": [[1.18, 0.01, 0.14], [-0.08, 1.24, -0.18], [-0.19, 0.07, 1.13]]}, {"site": "Na2", "mean": 1.12, "tensor": [[1.07, 0.1, 0.03], [0.02, 1.1, 0.01], [0.04, 0.04, 1.18]]}, {"site": "Er", "mean": 4.47, "tensor": [[4.72, 0.26, -1.02], [0.01, 4.86, 0.87], [0.6, -0.56, 3.84]]}, {"site": "V", "mean": 3.45, "tensor": [[3.58, 0.24, 0.29], [-0.25, 3.42, 0.27], [-0.29, 0.53, 3.35]]}, {"site": "O1", "mean": -1.92, "tensor": [[-2.21, 0.77, -1.1], [0.67, -1.35, 0.52], [-1.17, 0.77, -2.21]]}, {"site": "O2", "mean": -2.01, "tensor": [[-1.04, 0, -0.06], [-0.19, -3.54, 0.96], [-0.04, 0.98, -1.45]]}, {"site": "O3", "mean": -1.47, "tensor": [[-1.04, -0.38, 0.58], [-0.32, -1.27, 0.6], [0.57, 0.76, -2.08]]}, {"site": "O4", "mean": -2.0, "tensor": [[-3.31, 0.91, 0.71], [0.88, -1.41, -0.38], [0.68, -0.51, -1.28]]}], "infrared_active_frequencies_cm-1": [-24, -10, 64, 79, 82, 84, 89, 108, 130, 135, 141, 145, 156, 163, 171, 178, 194, 201, 205, 216, 218, 241, 245, 255, 269, 276, 287, 348, 354, 372, 376, 377, 384, 408, 409, 421, 429, 756, 758, 774, 781, 820, 829, 918, 927], "permittivity_that_each_adds": null, "other_optical_frequencies_cm-1": [88, 91, 122, 134, 141, 147, 151, 160, 173, 183, 194, 199, 215, 227, 234, 239, 277, 291, 334, 357, 373, 390, 394, 401, 423, 426, 433, 439, 763, 783, 790, 844, 856, 906, 930, 959], "highest_polar_longitudinal_frequency_cm-1": 969}, "ground_state": {"method": "r²SCAN", "program": "our DFT code", "energy_above_hull_meV_per_atom": 0, "magnetic_order_without_4f_moments": "none"}, "notes_on_the_results": {"notes": ["The static permittivity is too unsure to count as a result. A polar vibration, at 24i cm⁻¹, is too near zero to tell whether the crystal would distort, since for such a vibration a real frequency under 26 cm⁻¹ can't be told from an imaginary one. From the electrons and the real vibrations alone, the static permittivity would be 11.3 along b, and from 7.38 to 9.67 in the plane of a and c, with a mean of 9.46. That leaves out a polar vibration that came out imaginary or at zero, so a real crystal's value may be far higher for a field along that vibration's dipole.", "The lowest optical vibration's kinetic energy is 90% Na, and the highest one's 75% O and 25% V.", "By site, the lowest vibration's kinetic energy is 86% Na1.", "The structure's symmetry forbids piezoelectricity."]}, "run_times": {"this_property": ["Our DFT code, r²SCAN DFPT Γ-point phonons, permittivity and Born charges with their ground state (28 atoms, 36 k-points): 52 min on 16 vCPUs (Intel Xeon)."]}}